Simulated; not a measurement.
{"formula": "CaLaNi2Pt6B2", "space_group": "Cmmm", "property": "electric field gradients and quadrupole couplings", "method": {"name": "r²SCAN", "program": "our DFT code", "known_error": "These runs use our DFT code's usual PAW data, as the ground state did."}, "notes": ["The gradients are for atoms at rest. Vzz is the tensor's principal value of largest size. A coupling is the size of eQVzz/h, for the isotope's tabulated quadrupole moment Q (Stone, IAEA, INDC(NDS)-0833, 2021). A site's number counts its element's sites in the structure's order.", "Spin–orbit coupling is left out, which can move the gradients at and beside Pt. In our tests it moved some heavy elements' by next to nothing, and Bi's in Bi₂Se₃ by over half.", "The gradients are those of the magnetic state, whose order, uneven filling of the orbitals or slight distortion can give a site a gradient or an asymmetry that the structure's symmetry forbids. Where it makes a site's atoms differ, the largest is given. An NQR line leaves out the hyperfine field of that order, which would split it.", "The remaining notes are on the crystal's structure and ground state.", "r²SCAN can give a metal moments that are too large, or that the real one lacks, and can choose the wrong order."], "caution": "Some of these results are doubtful; see the notes after them.", "structure": {"cell": {"a": 5.494, "b": 9.48, "c": 7.242}, "sites": [["Ca", "2a", 0, 0, 0], ["La", "2d", 0, 0, 0.5], ["Ni", "4i", 0, 0.3484, 0], ["Pt", "4l", 0, 0.5, 0.2949], ["Pt", "8m", 0.25, 0.25, 0.2819], ["B", "4j", 0, 0.3287, 0.5]], "relaxed_in": "r²SCAN", "starting_structure": "a calculated one from the Open Quantum Materials Database"}, "values": {"sites": {"Ca": {"Vzz_1e21_V_per_m2": 2.57, "asymmetry": 0.27, "isotope": "43Ca", "quadrupole_coupling_size_MHz": 2.53, "highest_NQR_line_MHz": 0.539}, "La": {"Vzz_1e21_V_per_m2": 14.2, "asymmetry": 0.11, "isotope": "139La", "quadrupole_coupling_size_MHz": 70.9, "highest_NQR_line_MHz": 15.2}, "Ni": {"Vzz_1e21_V_per_m2": -2.43, "asymmetry": 0.56, "isotope": "61Ni", "quadrupole_coupling_size_MHz": 9.54, "highest_NQR_line_MHz": 5.01}, "Pt1": {"Vzz_1e21_V_per_m2": -15.5, "asymmetry": 0.98}, "Pt2": {"Vzz_1e21_V_per_m2": -20.7, "asymmetry": 0.25, "Vzz_axis": "at 45° to its shortest bond (to B)"}, "B": {"Vzz_1e21_V_per_m2": 0.27, "asymmetry": 0.95, "isotope": "11B", "quadrupole_coupling_size_MHz": 0.263, "highest_NQR_line_MHz": 0.15}}}, "ground_state": {"method": "r²SCAN", "program": "our DFT code", "energy_above_hull_meV_per_atom": 109, "magnetic_order": "antiferromagnetic"}, "notes_on_the_results": {"notes": ["By Löwdin's projections in our DFT code, Pt1's d orbitals hold 8.88 electrons, and dxy + dx²−y² − (dxz + dyz)/2 − dz² is +0.15, with z along the axis of Vzz; Pt2's d orbitals hold 8.91 electrons, and dxy + dx²−y² − (dxz + dyz)/2 − dz² is +0.15, with z along the axis of Vzz. These counts move charge from anions to cations, so they compare only between sites with like neighbours, and to about 0.03 electron. A positive imbalance makes Vzz more positive, but uneven p orbitals, which aren't counted, often outweigh it.", "The gradient at Pt1 and Pt2 is what is left of large parts that cancel.", "The gradient at Ni is less sure than the known error says. In our repeats of gradients over 0.3 × 10²¹ V/m² that passed our other checks, our DFT code's and VASP's sizes differed by over a quarter at 17 of 48 sites of Ni, against 4% of the sites of most other elements.", "At Ca, La, Ni and B, a coarser mesh of k-points may change the gradient by up to a quarter, or by 0.04 × 10²¹ V/m² where it is small.", "We haven't compared a gradient at Pt1 and Pt2 with measurement, so the known error doesn't cover it.", "Where the asymmetry is near 1, Vzz's sign and axis say little.", "The remaining notes are on the crystal's structure and ground state.", "The crystal's relaxation began in space group P6/mmm with 12 atoms in the primitive cell, and didn't keep that symmetry.", "Against the structure on which the magnetic orders were first compared, the lowest one's relaxation shifts atoms by up to 0.14 Å."]}, "run_times": {"this_property": ["Our DFT code, r²SCAN single point with electric field gradients (24 atoms, 504 k-points, spin-polarised): 5.0 min on 16 vCPUs (Intel Xeon).", "Our DFT code, r²SCAN single point with electric field gradients on a coarser k-mesh as a check (24 atoms, 240 k-points, spin-polarised): 2.9 min on 16 vCPUs (Intel Xeon).", "Our DFT code, r²SCAN single point (24 atoms, 350 k-points, spin-polarised): 4.9 min on 16 vCPUs (Intel Xeon).", "Together these used 3.4 vCPU-hours."]}}